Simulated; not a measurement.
{"formula": "In2Te2Se", "space_group": "Cc", "property": "spin–orbit splittings at the band edges", "method": {"name": "r²SCAN with spin–orbit coupling", "program": "dft", "known_error": "In our tests on 11 semiconductors with no atom heavier than tellurium, r²SCAN's split-off energies were typically 5% under the measured ones (in Carrier and Wei, arXiv:cond-mat/0403409), while its gaps are usually too narrow, and its spin splittings have had only one test against measurement (Sakano et al., arXiv:1205.3005)."}, "notes": ["The bands, and so the gap, were made self-consistent with spin–orbit coupling, with no atom moved.", "Coordinates of k are in the reciprocal axes of the conventional cell.", "The remaining notes are on the crystal's structure and ground state.", "The gap in r²SCAN+rVV10 is typically 20 to 30% too narrow, by our tests.", "With spin–orbit coupling a gap in r²SCAN+rVV10 is usually too narrow, so it needn't be nearer the real one than the gap without."], "structure": {"cell": {"a": 7.445, "b": 12.829, "c": 7.536, "beta": 109.44}, "sites": [["In", "4a", 0, 0.0895, 0], ["In", "4a", 0.046, 0.2575, 0.5094], ["Te", "4a", 0.1494, 0.2773, 0.9034], ["Te", "4a", 0.1939, 0.076, 0.3937], ["Se", "4a", 0.1397, 0.4185, 0.3629]], "relaxed_in": "r²SCAN+rVV10", "starting_structure": "a calculated one, made by putting other elements into a structure from the Materials Project or the Crystallography Open Database and relaxing it with the learned potential PET-OMat"}, "values": {"r²SCAN_gap_without_the_coupling_eV": 1.33, "r²SCAN_gap_with_the_coupling_eV": 1.17, "valence_top_at": "near k = (0.01, 0, −0.01)", "conduction_bottom_at": "near k = (0.01, 0, −0.01)", "valence_spin_splitting_meV": 0, "valence_spin_splitting_coefficient_α_eV_Å": 0.27, "conduction_spin_splitting_meV": 8, "conduction_spin_splitting_coefficient_α_eV_Å": 0.46}, "ground_state": {"method": "r²SCAN+rVV10", "program": "dft", "energy_above_hull_meV_per_atom": 11, "magnetic_order": "none"}, "notes_on_the_results": {"notes": ["Without the coupling, the valence edge at Γ has three levels within 299 meV. With it, the second pair of levels there lies 120 meV lower than the first, and the third 555 meV lower. The closest fit to one threefold level has a split-off energy of 424 meV. That doesn't count as a value, since without the coupling another level lies 505 meV lower, and the coupling here may be strong enough to mingle the two.", "Without the coupling, the conduction edge isn't a threefold level that lies clear of the other bands, so it gets no split-off energy.", "Spins at the valence edge: the band's two branches lie within 1 meV of each other. Near Γ they part by 2αk, with a linear coefficient α of 0.27 eV Å along [0 1 0] and next to nothing across it. The spins keep mostly to one axis, roughly along [2 0 1]. Their component along it makes up 100% of their squared length, with each direction of k weighted by its splitting squared. By the same measure, Rashba's pattern makes up 49%.", "Spins at the conduction edge: the band's two branches lie 8.1 meV apart. The edge lies 0.009 Å⁻¹ from Γ, where time reversal makes them meet, and 1.9 meV lower than the band there. Near Γ they part by 2αk, with a linear coefficient α of 0.46 eV Å roughly along [3 0 −1], 0.27 along [0 1 0], and next to nothing at right angles to both. The spins circle round the point at right angles to k, in Rashba's pattern. Their component along any one axis makes up at most 73% of their squared length, with each direction of k weighted by its splitting squared. By the same measure, Rashba's pattern makes up 92%."]}, "run_times": {"this_property": ["r²SCAN single point, 2 runs (10 atoms): 18 s (3×3×3 k-mesh) and 29 s (5×5×5 k-mesh) on 4 vCPUs.", "r²SCAN single point with band energies, 2 runs (10 atoms, 3×3×3 k-mesh): 8 s (bands at 5 k-points) and 52 s (bands at 76 k-points) on 4 vCPUs.", "r²SCAN+SOC single point with band energies (10 atoms, 3×3×3 k-mesh, with a search for the band edges over many further k-points): 67 s on 16 vCPUs (AMD EPYC).", "Together these used 25 vCPU-minutes."]}}